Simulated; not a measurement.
{"series": "A metal's adatom takes a ligand from the terrace and desorbs (the metal and its face: Re on Re(0001); the element that it takes: F; the atoms of that element that it already has: 4; its other ligands, which are O atoms: 0)", "what_changes": "the atoms of that element on the cell's terrace", "about": "These values are gathered from the members' own records, and the series may have further members that aren't given here. A pair of members is compared in the methods that have both. The methods disagree on it if two put it in opposite orders, each by more than any stated margin, and it's otherwise too close to tell if one is within that margin. Signs are counted likewise. A percentage is null where the mean size is within the margin. Agreement between methods doesn't show that they're right.", "quantities": [{"quantity": "the barrier to the ligand's uptake, from the lowest earlier minimum, in eV", "methods_and_checks": ["Plane-wave PAW DFT on slabs in the DFT code, with no zero-point terms. A learned potential proposed the structures, r²SCAN+rVV10 converged them, and any other method is a single point on those. This sort of step hasn't been checked against measurements. In a related check of 14 measured bonds of H, O, Cl and I atoms to metals, r²SCAN+rVV10 overbound by a mean 12% (28% in the four with a halogen), where RPBE erred by 5%. RPBE has no dispersion term, so can put a state that dispersion binds, as it does a large adsorbed molecule, far too high. The methods' agreement is therefore also counted without it. Each member's path starts from just one arrangement. So a difference of several tenths of an eV, or as much as a barrier itself, may only reflect the side from which the ligand comes, or a missed path."], "members": [{"member": "1", "note": "Its own record lists a doubt. It counts from a form of the surface 0.12 eV below the prepared one. The barrier counts from before a move of 3.1 Å to the path's start, whose own saddle wasn't located. Its path ends 0.37 eV above the lowest adsorbed product found. ", "r²SCAN+rVV10": 0.87, "rev-vdW-DF2": 0.79, "RPBE": 0.88}, {"member": "4", "note": "Its own record lists a doubt. It counts from a form of the surface 0.33 eV below the prepared one. Its path ends 0.54 eV above the lowest adsorbed product found.", "r²SCAN+rVV10": 1.13, "rev-vdW-DF2": 1.03, "RPBE": 1.08}, {"member": "9", "note": "Its own record lists a doubt. The barrier counts from before a move of 1.4 Å to the path's start, whose own saddle wasn't located. ", "r²SCAN+rVV10": 0.72, "rev-vdW-DF2": 0.54, "RPBE": 0.51}], "agreement": {"margin": 0.03, "all methods but RPBE": {"on_each_member's_sign": {"agree": 3, "disagree": 0}, "on_each_pair's_order": {"agree": 3, "disagree": 0}}, "all methods": {"on_each_member's_sign": {"agree": 3, "disagree": 0}, "on_each_pair's_order": {"agree": 3, "disagree": 0}}, "rev-vdW-DF2 against r²SCAN+rVV10": {"on_each_member's_sign": {"agree": 3, "disagree": 0}, "on_each_pair's_order": {"agree": 3, "disagree": 0}, "mean_difference": -0.12, "mean_absolute_difference_as_percent_of_the_mean_size": 13.2, "mean_absolute_difference_in_changes_between_members_as_percent_of_their_mean_size": 24.4}, "RPBE against r²SCAN+rVV10": {"on_each_member's_sign": {"agree": 3, "disagree": 0}, "on_each_pair's_order": {"agree": 3, "disagree": 0}, "mean_difference": -0.0833, "mean_absolute_difference_as_percent_of_the_mean_size": 9.9, "mean_absolute_difference_in_changes_between_members_as_percent_of_their_mean_size": 53.7}}}, {"quantity": "the reaction energy of the ligand's uptake, to the lowest adsorbed product found, in eV", "methods_and_checks": ["Plane-wave PAW DFT on slabs in the DFT code, with no zero-point terms. A learned potential proposed the structures, r²SCAN+rVV10 converged them, and any other method is a single point on those. This sort of step hasn't been checked against measurements. In a related check of 14 measured bonds of H, O, Cl and I atoms to metals, r²SCAN+rVV10 overbound by a mean 12% (28% in the four with a halogen), where RPBE erred by 5%. RPBE has no dispersion term, so can put a state that dispersion binds, as it does a large adsorbed molecule, far too high. The methods' agreement is therefore also counted without it."], "members": [{"member": "1", "note": "Its own record lists a doubt. It counts from a form of the surface 0.12 eV below the prepared one.", "r²SCAN+rVV10": 0.34, "rev-vdW-DF2": 0.33, "RPBE": 0.44}, {"member": "4", "note": "Its own record lists a doubt. It counts from a form of the surface 0.33 eV below the prepared one.", "r²SCAN+rVV10": 0.49, "rev-vdW-DF2": 0.48, "RPBE": 0.53}, {"member": "9", "note": "Its own record lists a doubt.", "r²SCAN+rVV10": 0.18, "rev-vdW-DF2": 0.07, "RPBE": 0.05}], "agreement": {"margin": 0.03, "all methods but RPBE": {"on_each_member's_sign": {"agree": 3, "disagree": 0}, "on_each_pair's_order": {"agree": 3, "disagree": 0}}, "all methods": {"on_each_member's_sign": {"agree": 3, "disagree": 0}, "on_each_pair's_order": {"agree": 3, "disagree": 0}}, "rev-vdW-DF2 against r²SCAN+rVV10": {"on_each_member's_sign": {"agree": 3, "disagree": 0}, "on_each_pair's_order": {"agree": 3, "disagree": 0}, "mean_difference": -0.0433, "mean_absolute_difference_as_percent_of_the_mean_size": 12.9, "mean_absolute_difference_in_changes_between_members_as_percent_of_their_mean_size": 32.3}, "RPBE against r²SCAN+rVV10": {"on_each_member's_sign": {"agree": 3, "disagree": 0}, "on_each_pair's_order": {"agree": 3, "disagree": 0}, "mean_difference": 0.00333, "mean_absolute_difference_as_percent_of_the_mean_size": 26.7, "mean_absolute_difference_in_changes_between_members_as_percent_of_their_mean_size": 74.2}}}, {"quantity": "the desorption energy of the lowest adsorbed product found, in eV", "methods_and_checks": ["Plane-wave PAW DFT on slabs in the DFT code, with no zero-point terms. A learned potential proposed the structures, r²SCAN+rVV10 converged them, and any other method is a single point on those. This sort of step hasn't been checked against measurements. In a related check of 14 measured bonds of H, O, Cl and I atoms to metals, r²SCAN+rVV10 overbound by a mean 12% (28% in the four with a halogen), where RPBE erred by 5%. RPBE has no dispersion term, so can put a state that dispersion binds, as it does a large adsorbed molecule, far too high. The methods' agreement is therefore also counted without it."], "members": [{"member": "1", "note": "Its own record lists a doubt.", "r²SCAN+rVV10": 4.01, "rev-vdW-DF2": 3.48, "RPBE": 1.92}, {"member": "4", "note": "Its own record lists a doubt.", "r²SCAN+rVV10": 3.91, "rev-vdW-DF2": 3.37, "RPBE": 1.85}, {"member": "9", "note": "Its own record lists a doubt.", "r²SCAN+rVV10": 3.1, "rev-vdW-DF2": 2.98, "RPBE": 1.49}], "agreement": {"margin": 0.03, "all methods but RPBE": {"on_each_member's_sign": {"agree": 3, "disagree": 0}, "on_each_pair's_order": {"agree": 3, "disagree": 0}}, "all methods": {"on_each_member's_sign": {"agree": 3, "disagree": 0}, "on_each_pair's_order": {"agree": 3, "disagree": 0}}, "rev-vdW-DF2 against r²SCAN+rVV10": {"on_each_member's_sign": {"agree": 3, "disagree": 0}, "on_each_pair's_order": {"agree": 3, "disagree": 0}, "mean_difference": -0.397, "mean_absolute_difference_as_percent_of_the_mean_size": 10.8, "mean_absolute_difference_in_changes_between_members_as_percent_of_their_mean_size": 46.2}, "RPBE against r²SCAN+rVV10": {"on_each_member's_sign": {"agree": 3, "disagree": 0}, "on_each_pair's_order": {"agree": 3, "disagree": 0}, "mean_difference": -1.92, "mean_absolute_difference_as_percent_of_the_mean_size": 52.3, "mean_absolute_difference_in_changes_between_members_as_percent_of_their_mean_size": 52.7}}}, {"quantity": "the reaction energy, to the product in the gas, in eV", "methods_and_checks": ["Plane-wave PAW DFT on slabs in the DFT code, with no zero-point terms. A learned potential proposed the structures, r²SCAN+rVV10 converged them, and any other method is a single point on those. This sort of step hasn't been checked against measurements. In a related check of 14 measured bonds of H, O, Cl and I atoms to metals, r²SCAN+rVV10 overbound by a mean 12% (28% in the four with a halogen), where RPBE erred by 5%. RPBE has no dispersion term, so can put a state that dispersion binds, as it does a large adsorbed molecule, far too high. The methods' agreement is therefore also counted without it."], "members": [{"member": "1", "note": "Its own record lists a doubt. It counts from a form of the surface 0.12 eV below the prepared one.", "r²SCAN+rVV10": 4.36, "rev-vdW-DF2": 3.82, "RPBE": 2.36}, {"member": "4", "note": "Its own record lists a doubt. It counts from a form of the surface 0.33 eV below the prepared one.", "r²SCAN+rVV10": 4.4, "rev-vdW-DF2": 3.84, "RPBE": 2.38}, {"member": "9", "note": "Its own record lists a doubt.", "r²SCAN+rVV10": 3.28, "rev-vdW-DF2": 3.06, "RPBE": 1.54}], "agreement": {"margin": 0.03, "all methods but RPBE": {"on_each_member's_sign": {"agree": 3, "disagree": 0}, "on_each_pair's_order": {"agree": 2, "disagree": 0, "too_close_to_tell": 1}}, "all methods": {"on_each_member's_sign": {"agree": 3, "disagree": 0}, "on_each_pair's_order": {"agree": 2, "disagree": 0, "too_close_to_tell": 1}}, "rev-vdW-DF2 against r²SCAN+rVV10": {"on_each_member's_sign": {"agree": 3, "disagree": 0}, "on_each_pair's_order": {"agree": 2, "disagree": 0, "too_close_to_tell": 1}, "mean_difference": -0.44, "mean_absolute_difference_as_percent_of_the_mean_size": 11.0, "mean_absolute_difference_in_changes_between_members_as_percent_of_their_mean_size": 30.4}, "RPBE against r²SCAN+rVV10": {"on_each_member's_sign": {"agree": 3, "disagree": 0}, "on_each_pair's_order": {"agree": 2, "disagree": 0, "too_close_to_tell": 1}, "mean_difference": -1.92, "mean_absolute_difference_as_percent_of_the_mean_size": 47.8, "mean_absolute_difference_in_changes_between_members_as_percent_of_their_mean_size": 25.0}}}]}